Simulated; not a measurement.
{"formula": "CoPt8Cu2", "space_group": "C2/m", "property": "magnetocrystalline anisotropy and orbital moments", "method": {"name": "r²SCAN with spin–orbit coupling, in the projected form, by second variation, summed by tetrahedra", "program": "dft", "known_error": "On 20 ferromagnetic metals in our tests, given their measured structures and orders, it had the measured easy direction for 16 and the anisotropy constant within a factor of two for 10, but another order can reverse its sign. r²SCAN has no unique form for spins that can tilt. On 60 random magnets with small cells, in the DFT code but with smearing, older PAW data and coarser k-meshes, the spin–orbit part in its multicollinear form, which we trust less, differed from the projected form's by a median of 21%, and had the other sign for 6. In the projected form, second variation came within 10% of self-consistent runs for 56 of the 58 of those that had both."}, "notes": ["With so heavy an element, second variation can be a third off a self-consistent result.", "The anisotropy is for 0 K, and includes the dipolar energy. We haven't tested the orbital moments against measurements.", "An element's sites are numbered as they come in the structure.", "The remaining notes are on the crystal's structure and ground state.", "r²SCAN puts the magnetic metals Cr, Fe and Co too low in energy beside many of their compounds, so one that has been made can seem unstable, most of all where that element is among its competing phases.", "r²SCAN can give a metal moments that are too large, or that the real one lacks, and can choose the wrong order."], "caution": "Some of these results are doubtful; see the notes after them.", "values": {"anisotropy_constant_MJ_per_m3": 0.1, "anisotropy_energy_meV_per_magnetic_atom": 0.099, "easy_axis": "b", "hard_axis": "[1 0 −0.43]", "direction_is_clear_of_the_k_point_error": false, "spin_magnetisation_T": 0.25, "orbital_moments_μB": {"spins along b": {"Co": 0.025, "Pt1": 0.047, "Pt2": 0.029, "Pt3": 0.024, "Pt4": 0.041, "Cu": -0.005}, "spins along [0.19 0 1]": {"Co": 0.034, "Pt1": 0.026, "Pt2": 0.022, "Pt3": 0.022, "Pt4": 0.059, "Cu": -0.002}}}, "structure": {"cell": {"a": 13.875, "b": 3.875, "c": 6.111, "beta": 105.51}, "sites": [["Co", "2a", 0, 0, 0], ["Pt", "4i", 0.0946, 0, 0.4474], ["Pt", "4i", 0.1811, 0, 0.9145], ["Pt", "4i", 0.3629, 0, 0.8137], ["Pt", "4i", 0.4524, 0, 0.2734], ["Cu", "4i", 0.2733, 0, 0.3669]], "relaxed_in": "r²SCAN", "starting_structure": "a calculated one from the Alexandria database"}, "ground_state": {"method": "r²SCAN", "program": "dft", "energy_above_hull_meV_per_atom": 32, "magnetic_order": "ferromagnetic"}, "notes_on_the_results": {"notes": ["Spin–orbit coupling is added to the collinear state by second variation. In r²SCAN the spin moments within atomic spheres are Co 2.30, Pt1 0.15, Pt2 0.12, Pt3 0.13, Pt4 0.18 μB.", "The easiest direction comes out as b. Spins along [0.19 0 1] cost 0.099 meV per magnetic atom more, and along [1 0 −0.43], the hardest, 2.307. The barrier between the first two is K = 0.100 MJ/m³, to within about 0.092 from the k-points and how they are summed. K is too near its error, so which direction is easier isn't settled.", "In meV per magnetic atom, the energy along [0.19 0 1] less that along b is made of +0.181 from spin–orbit coupling in second variation with smearing, −0.093 from removing the smearing and +0.010 from the dipolar fields between the atoms (without a sample's shape). Half the change in each element's spin–orbit energy is Co +0.056, Pt −0.259, Cu +0.003. That splits what two elements cause together equally between them, and would add up to the first part if second order were exact. Here the shares add up to −0.200, which is far from it, so they are at best a rough guide to which element causes the anisotropy.", "Orbital moments are means over a site's atoms, projected on orthogonalised (Löwdin) atomic orbitals, in second variation, and positive where parallel to the atom's spin.", "The anisotropy field 2|K|/M would be 1.02 T and the hardness 1.43, but no field, magnetic hardness or energy product is given as a value, since K's sign isn't settled.", "The dipolar part is summed over the spin density of the run without spin–orbit coupling. It leaves out each atom's field on itself, taking an atom to be all the points that lie nearest to it.", "In its projected form, r²SCAN sees the spin density only along the direction that is being tested, so a tilt of the spins away from that direction has no exchange field.", "The finest k-mesh has 7,290 points. The directions' energies are summed on it by tetrahedra, which have no smearing but converge more slowly with the k-mesh. The density, the spin and orbital moments and the elements' shares have a Gaussian smearing of 0.1 eV. The PAW data and the cutoff, of 627 eV, are the defaults of the DFT code."]}, "run_times": {"this_property": ["r²SCAN single point (11 atoms, 270 k-points, spin-polarised): 94 s on 8 vCPUs (Intel Xeon).", "NumPy and SciPy, dipolar sum over the spin density: 9 s on 8 vCPUs (Intel Xeon).", "r²SCAN single point with force-theorem magnetic anisotropy, continued from the converged state, 2 runs (11 atoms, 270 k-points, spin-polarised): 20 min (2,160-point k-mesh for the non-self-consistent bands) and 33 min (7,290-point k-mesh for the non-self-consistent bands) on 8 vCPUs (Intel Xeon).", "Together these used 7.3 vCPU-hours."]}}